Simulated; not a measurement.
{"formula": "LaBi2Cu2O4S2", "space_group": "I4/mmm", "property": "magnetic ground state among collinear orders", "method": {"name": "r²SCAN+rVV10", "program": "dft", "known_error": "On oxides and halides that come out as metals without a U in our tests, it told rightly whether a magnet has a net moment or is an antiferromagnet in 25 of 44, and gave moments to 32 of 38 that have no magnetic order. Its competing phases and elements may have used any of our builds. Put on one zero, their energies agreed within 0.13 meV per atom in nine of ten, but about one magnetic run in fifty ended in another state."}, "notes": ["The values leave out spin–orbit coupling.", "r²SCAN binds monovalent Cu in oxides too weakly against divalent Cu and the metal, by about 0.1 eV for each Cu atom in our test against measurement. So it makes Cu₂O unstable against CuO and Cu, though the real one is stable."], "values": {"magnetic_order": "none", "kind_of_order_is_decided_in_this_method": true, "net_moment_μB_per_formula_unit": 0.0}, "structure": {"cell": {"a": 3.917, "c": 23.704}, "sites": [["La", "2a", 0, 0, 0], ["Bi", "4e", 0, 0, 0.3901], ["Cu", "4d", 0, 0.5, 0.25], ["O", "8g", 0, 0.5, 0.0643], ["S", "4e", 0, 0, 0.1959]], "relaxed_in": "r²SCAN+rVV10", "starting_structure": "a calculated one from the Alexandria database"}, "ground_state": {"method": "r²SCAN+rVV10", "program": "dft", "energy_above_hull_meV_per_atom": 20}, "notes_on_the_results": {"notes": ["No lower state came from starting with parallel or opposed spins. The first, coarse run had moments, which died in the relaxation.", "The ground state's Fermi level lies about 0.3 eV below a gap of about 0.6 eV, with 1 hole between them for every 11 atoms."]}}